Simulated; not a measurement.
{"material": "amorphous SiO₂/largely crystalline HfO₂ with an oxide layer of 75% Te and 25% Sr", "family": "dipole layers between amorphous silica and largely crystalline hafnia", "design": {"dopant": "Sr", "codopant": "Te", "share": 75}, "added_cations_1e14_per_cm2": {"Sr": 1.81, "Te": 5.44}, "method": "Learned potentials made this structure. NEP89 quenched the two films, and PET-MAD relaxed them, and then, with every mass set to 25 u, melted the middle of the stack at 5000 K, held it at 3200 K for 4.5 ps, cooled it to 1400 K in 9 ps and then to 100 K, and relaxed it. r²SCAN at 500 eV (PAW, Γ point, dipole correction) then relaxed it for up to 12 steps, towards 0.12 eV/Å. Atoms tagged 0 stayed where the potentials put them, and those tagged 2 moved as one body. The undoped stacks' and crystalline oxides' values were calculated beforehand in the DFT code, with the same PAW files. A threshold shift is the vacuum step of a blank, which is the same stack with a layer of HfO₂, less this stack's.", "check_against_measurements": "This method missed its check: for six elements, differences between mean shifts were 0.32 V off, where 0.25 was allowed and predicting no change gives 0.44. That supports a large change's direction, and not its size. The other quantities are unchecked. Measured with Sr alone, in other stacks: the most negative of five caps of unknown dose (Kirsch et al., Applied Physics Letters, 2008), whose shifts were 0.25 to 0.6 V in size (Sivasubramani et al., VLSI Symposium 2007). No measured shift was compared for Te.", "limits": "There is no silicon channel, gate metal or fixed charge, and the layer was put at the interface by hand. The potentials have no explicit long-range electrostatics. PET-MAD's energies favour large dipoles more than r²SCAN's do, so it probably exaggerates differences between layers. The slab's free faces can set its gap. The melt's height is fixed by an assumed volume for each oxide, which the added thickness mostly repeats.", "note": "This is one small glass. Its step scatters from glass to glass by 0.6 to 1.2 V, depending on the layer, so only the mean of many is a prediction. A state's shares are as the DFT code divides it among the atoms, and another division would give other shares.", "zero_of_the_shifts": "The blank only adds HfO₂ to HfO₂, which should shift nothing, yet its vacuum step lies 0.26 ± 0.05 V from that of the stack with no layer, for an unknown cause. So the zero of these shifts is unsure by about that much, and those from the blank were mostly more negative than the measured ones.", "threshold_shift_of_all_cells_V": {"mean": -0.873, "standard_error": 0.079, "cells": 127, "mean_from_the_stack_with_no_layer": -0.61}, "r2SCAN": {"vacuum_step_hafnia_less_silica_eV": -1.351, "slab_gap_eV": 3.145, "highest_filled_state_shares": {"O": 0.8, "Si": 0.05, "Hf": 0.0, "Te": 0.15, "Sr": 0.0}, "lowest_empty_state_shares": {"O": 0.42, "Si": 0.01, "Hf": 0.03, "Te": 0.54, "Sr": 0.0}, "threshold_shift_V": -0.594, "largest_force_left_eV_per_angstrom": 0.088, "dopants": {"Sr": {"effective_coordination_number": 7.88, "oxygen_bond_angstrom": 2.59, "share_of_its_oxygens_on_Si": 0.41, "share_of_its_oxygens_on_Hf": 0.65}, "Te": {"effective_coordination_number": 3.35, "oxygen_bond_angstrom": 1.935, "share_of_its_oxygens_on_Si": 0.57, "share_of_its_oxygens_on_Hf": 0.38}}, "Si_O_Si_bridges": 41, "oxygens_on_one_Si": 15, "O_O_bonds": 0}, "structure_from_the_learned_potentials": {"cell_angstrom": [10.5, 10.5, 30.0], "elements": "O O O O O Si Si O Si Si Si Si O O O O O O Si O O O Si O Si Si O Si Si O O O O O O Si O O O O Si O O O O Si Si Si O O O Si Si Si O O O O O O O Si O O O Si O O Si Si O O Hf Hf O Hf Hf O Hf O O O O O Hf O O O O Hf O O Hf Hf Hf Hf Hf O Hf O O Hf Hf O O O O O O O O Hf O O Hf O Hf O O O O O Hf O O Hf O O O O O Hf O O O O Hf O Hf O O O Hf O O Te Sr O O O O Te O O Sr O Te O O Te O Te O O O Te", "tags": "1110001010101101001111000100110001011100111010110101001111011100011100002121211222111211111221211111222121112222222222212111111221222111211212221111111111111111111111", "positions_angstrom": [[7.399, 0.343, 10.127], [0.943, 7.984, 9.398], [9.527, 9.922, 13.516], [3.056, 2.138, 5.407], [9.836, 2.84, 7.699], [6.588, 8.017, 8.656], [10.288, 9.63, 12.119], [6.633, 6.939, 7.452], [2.54, 8.288, 9.403], [5.746, 5.693, 6.964], [1.851, 3.493, 16.32], [9.728, 3.36, 6.145], [9.538, 9.541, 10.656], [9.482, 4.511, 13.278], [7.892, 8.933, 8.502], [2.885, 1.09, 11.014], [4.562, 0.267, 6.574], [6.863, 2.815, 7.64], [6.698, 7.396, 11.638], [0.816, 3.606, 15.03], [7.153, 8.911, 11.985], [6.63, 7.2, 10.031], [1.737, 2.535, 6.24], [1.404, 1.349, 7.316], [3.181, 6.99, 6.82], [0.475, 6.506, 9.978], [0.522, 5.616, 8.649], [4.098, 9.515, 7.441], [7.826, 2.176, 12.971], [3.164, 10.263, 13.206], [2.936, 9.624, 8.592], [5.341, 8.984, 8.33], [10.031, 4.957, 6.27], [8.879, 2.446, 11.791], [1.696, 6.51, 6.418], [1.419, 1.826, 11.198], [2.951, 8.786, 10.913], [2.977, 7.227, 13.287], [3.284, 7.019, 8.454], [5.412, 4.876, 8.325], [3.479, 10.202, 11.588], [0.526, 1.758, 9.816], [7.524, 6.264, 12.425], [1.871, 3.975, 7.009], [1.198, 5.572, 13.37], [6.883, 3.196, 6.045], [1.574, 6.904, 12.522], [0.552, 4.102, 13.479], [3.531, 8.483, 6.318], [8.456, 1.795, 14.476], [0.426, 2.668, 5.284], [4.349, 6.36, 13.104], [5.512, 3.273, 8.44], [0.095, 1.511, 8.272], [1.818, 6.291, 10.997], [0.622, 8.209, 12.448], [2.262, 3.406, 10.549], [0.766, 0.431, 12.001], [6.562, 4.777, 5.915], [5.05, 10.239, 11.235], [6.843, 0.91, 12.692], [8.647, 10.068, 9.379], [9.449, 0.382, 8.174], [4.343, 6.039, 6.24], [8.344, 2.953, 5.437], [6.622, 10.376, 11.477], [5.173, 3.128, 10.054], [5.137, 7.246, 12.027], [0.892, 5.282, 7.11], [4.426, 1.811, 6.198], [4.299, 2.592, 7.621], [5.72, 2.302, 5.35], [7.371, 1.764, 24.285], [0.464, 3.008, 20.512], [2.118, 0.62, 24.705], [0.309, 8.436, 20.418], [3.87, 1.77, 24.285], [5.626, 9.02, 20.82], [9.113, 0.279, 18.355], [2.115, 5.874, 24.713], [0.367, 3.024, 22.706], [9.118, 8.314, 24.654], [5.623, 5.559, 17.229], [5.275, 8.697, 16.523], [3.941, 2.83, 20.634], [5.622, 0.62, 24.708], [0.006, 1.685, 19.13], [3.928, 4.038, 19.015], [7.978, 1.278, 19.641], [7.219, 2.743, 20.603], [8.912, 5.064, 17.234], [0.365, 5.549, 22.898], [3.865, 7.024, 24.283], [1.967, 0.647, 18.481], [9.118, 9.681, 23.176], [5.632, 5.287, 19.177], [7.609, 8.278, 20.546], [5.582, 4.236, 21.078], [8.95, 5.433, 19.352], [9.99, 7.115, 18.283], [9.115, 5.872, 24.716], [0.367, 1.767, 24.286], [5.619, 9.685, 23.18], [7.522, 0.773, 16.952], [5.617, 5.876, 24.712], [1.999, 9.432, 21.146], [9.171, 9.536, 21.106], [2.2, 4.229, 21.012], [7.37, 0.299, 22.888], [5.617, 3.062, 24.66], [9.118, 3.058, 24.668], [2.117, 9.688, 23.176], [2.114, 8.315, 24.648], [0.367, 8.275, 22.696], [7.368, 7.021, 24.285], [0.367, 0.302, 22.89], [9.117, 4.431, 23.193], [7.377, 3.022, 22.707], [5.614, 8.316, 24.654], [0.478, 9.747, 18.791], [3.868, 8.276, 22.696], [0.379, 4.619, 19.333], [2.316, 5.361, 19.19], [9.322, 6.964, 20.69], [5.014, 0.886, 15.096], [6.106, 6.99, 16.069], [1.936, 4.829, 17.222], [7.372, 8.271, 22.698], [3.867, 5.548, 22.9], [3.4, 9.724, 18.974], [3.871, 0.302, 22.892], [5.618, 4.436, 23.19], [2.119, 3.061, 24.66], [4.101, 1.506, 17.712], [9.095, 3.914, 20.993], [7.953, 9.203, 18.821], [0.366, 7.023, 24.282], [1.811, 7.132, 20.007], [3.624, 8.404, 20.43], [9.116, 0.615, 24.706], [7.117, 6.595, 19.539], [7.37, 5.548, 22.899], [2.115, 4.434, 23.189], [3.869, 3.024, 22.703], [9.707, 6.192, 10.856], [4.864, 2.405, 16.285], [0.94, 0.856, 14.525], [3.33, 3.255, 15.54], [5.157, 6.35, 14.483], [4.145, 6.615, 19.566], [2.598, 10.053, 15.914], [8.178, 0.025, 15.244], [2.299, 1.758, 20.136], [8.073, 7.42, 16.01], [5.772, 10.398, 18.591], [7.041, 3.621, 12.975], [8.337, 4.566, 11.724], [9.791, 10.473, 16.251], [4.056, 4.845, 12.458], [3.731, 4.487, 10.553], [5.48, 1.661, 20.455], [9.718, 6.576, 16.498], [1.068, 2.822, 12.593], [7.32, 4.053, 19.101], [1.535, 2.058, 16.998], [4.078, 9.619, 14.912]]}, "structure_after_r2SCAN": {"cell_angstrom": [10.5, 10.5, 30.0], "elements": "O O O O O Si Si O Si Si Si Si O O O O O O Si O O O Si O Si Si O Si Si O O O O O O Si O O O O Si O O O O Si Si Si O O O Si Si Si O O O O O O O Si O O O Si O O Si Si O O Hf Hf O Hf Hf O Hf O O O O O Hf O O O O Hf O O Hf Hf Hf Hf Hf O Hf O O Hf Hf O O O O O O O O Hf O O Hf O Hf O O O O O Hf O O Hf O O O O O Hf O O O O Hf O Hf O O O Hf O O Te Sr O O O O Te O O Sr O Te O O Te O Te O O O Te", "tags": "1110001010101101001111000100110001011100111010110101001111011100011100002121211222111211111221211111222121112222222222212111111221222111211212221111111111111111111111", "positions_angstrom": [[7.411, 0.327, 10.134], [0.928, 7.988, 9.366], [9.481, 9.901, 13.355], [3.056, 2.138, 5.407], [9.836, 2.84, 7.699], [6.588, 8.017, 8.656], [10.305, 9.557, 12.019], [6.633, 6.939, 7.452], [2.526, 8.276, 9.378], [5.746, 5.693, 6.964], [1.905, 3.221, 16.093], [9.728, 3.36, 6.145], [9.544, 9.463, 10.583], [9.463, 4.462, 13.241], [7.892, 8.933, 8.502], [2.921, 1.039, 11.0], [4.562, 0.267, 6.574], [6.863, 2.815, 7.64], [6.686, 7.366, 11.618], [0.815, 3.408, 14.869], [7.111, 8.884, 11.991], [6.676, 7.179, 10.013], [1.737, 2.535, 6.24], [1.404, 1.349, 7.316], [3.181, 6.99, 6.82], [0.432, 6.521, 9.954], [0.522, 5.616, 8.649], [4.098, 9.515, 7.441], [7.772, 2.129, 12.949], [3.172, 10.149, 13.189], [2.936, 9.624, 8.592], [5.341, 8.984, 8.33], [10.031, 4.957, 6.27], [8.808, 2.426, 11.762], [1.696, 6.51, 6.418], [1.45, 1.763, 11.133], [2.935, 8.724, 10.893], [2.954, 7.112, 13.215], [3.284, 7.019, 8.454], [5.412, 4.876, 8.325], [3.472, 10.132, 11.571], [0.507, 1.71, 9.806], [7.497, 6.248, 12.444], [1.871, 3.975, 7.009], [1.187, 5.462, 13.293], [6.883, 3.196, 6.045], [1.54, 6.816, 12.468], [0.524, 3.996, 13.369], [3.531, 8.483, 6.318], [8.396, 1.653, 14.419], [0.426, 2.668, 5.284], [4.323, 6.26, 12.978], [5.512, 3.273, 8.44], [0.095, 1.511, 8.272], [1.781, 6.246, 10.939], [0.61, 8.14, 12.43], [2.266, 3.319, 10.481], [0.818, 0.323, 11.913], [6.562, 4.777, 5.915], [5.033, 10.154, 11.162], [6.744, 0.91, 12.639], [8.647, 10.063, 9.359], [9.449, 0.382, 8.174], [4.343, 6.039, 6.24], [8.344, 2.953, 5.437], [6.588, 10.342, 11.447], [5.164, 3.127, 10.044], [5.107, 7.174, 11.921], [0.892, 5.282, 7.11], [4.426, 1.811, 6.198], [4.299, 2.592, 7.621], [5.72, 2.302, 5.35], [7.346, 1.221, 23.89], [0.468, 2.485, 20.122], [2.093, 0.078, 24.309], [0.291, 7.904, 20.012], [3.845, 1.228, 23.889], [5.615, 8.518, 20.467], [9.098, -0.221, 18.094], [2.09, 5.331, 24.317], [0.342, 2.481, 22.311], [9.093, 7.771, 24.259], [5.64, 5.136, 16.869], [5.294, 8.382, 16.336], [3.915, 2.313, 20.218], [5.598, 0.077, 24.313], [-0.013, 1.164, 18.762], [3.92, 3.578, 18.622], [7.975, 0.736, 19.416], [7.203, 2.264, 20.235], [8.91, 4.695, 16.867], [0.34, 5.006, 22.502], [3.841, 6.481, 23.887], [1.97, 0.127, 18.061], [9.094, 9.139, 22.78], [5.626, 4.808, 18.807], [7.586, 7.754, 20.16], [5.554, 3.744, 20.686], [8.954, 4.917, 18.994], [10.053, 6.659, 18.01], [9.091, 5.329, 24.32], [0.342, 1.224, 23.89], [5.594, 9.142, 22.784], [7.517, 0.45, 16.764], [5.593, 5.333, 24.316], [1.957, 8.936, 20.753], [9.167, 9.01, 20.688], [2.197, 3.708, 20.638], [7.345, -0.244, 22.492], [5.592, 2.52, 24.264], [9.094, 2.516, 24.272], [2.092, 9.145, 22.781], [2.09, 7.772, 24.253], [0.342, 7.732, 22.3], [7.344, 6.478, 23.889], [0.342, -0.241, 22.494], [9.092, 3.888, 22.798], [7.352, 2.479, 22.311], [5.589, 7.774, 24.259], [0.482, 9.233, 18.405], [3.844, 7.733, 22.301], [0.386, 4.089, 18.938], [2.327, 4.909, 18.889], [9.28, 6.424, 20.345], [5.004, 0.492, 15.029], [6.179, 6.684, 15.894], [2.009, 4.602, 16.907], [7.348, 7.728, 22.303], [3.842, 5.006, 22.504], [3.401, 9.25, 18.624], [3.846, -0.241, 22.497], [5.593, 3.894, 22.794], [2.095, 2.519, 24.264], [4.122, 1.152, 17.535], [9.082, 3.407, 20.604], [7.897, 8.68, 18.435], [0.341, 6.48, 23.886], [1.834, 6.627, 19.747], [3.606, 7.92, 20.073], [9.092, 0.072, 24.31], [7.119, 6.101, 19.124], [7.345, 5.005, 22.503], [2.09, 3.892, 22.793], [3.845, 2.481, 22.307], [9.663, 6.213, 10.827], [4.877, 2.072, 16.13], [0.918, 0.733, 14.414], [3.364, 2.897, 15.314], [5.152, 6.196, 14.329], [4.153, 6.148, 19.198], [2.522, 9.849, 15.898], [8.139, -0.183, 15.026], [2.276, 1.255, 19.75], [8.149, 7.094, 15.762], [5.772, 9.972, 18.334], [7.015, 3.596, 13.007], [8.261, 4.528, 11.746], [9.76, 10.161, 15.999], [4.032, 4.764, 12.319], [3.684, 4.441, 10.44], [5.472, 1.172, 20.139], [9.766, 6.201, 16.208], [1.017, 2.739, 12.467], [7.305, 3.551, 18.706], [1.556, 1.81, 16.775], [3.984, 9.314, 14.876]]}, "run_times": ["melt and quench of 2 cells with the learned potential PET-MAD, 64 runs (166 atoms): 2,461 to 4,590 s each on 4 vCPUs (AMD EPYC, Intel Xeon).", "r²SCAN relaxation, 128 runs (166 atoms): 135 to 1,340 s each on 16 vCPUs (AMD EPYC, Intel Xeon).", "HSE06 single point, 3 runs (166 atoms): 553 to 999 s each on 16 vCPUs (AMD EPYC, Intel Xeon)."]}